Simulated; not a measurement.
{"material": "amorphous SiO₂/largely crystalline HfO₂ with an oxide layer of 50% Ca and 50% Sc", "family": "dipole layers between amorphous silica and largely crystalline hafnia", "design": {"dopant": "Sc", "codopant": "Ca", "share": 50}, "added_cations_1e14_per_cm2": {"Ca": 3.63, "Sc": 3.63}, "method": "Learned potentials made this structure. NEP89 quenched the two films, and PET-MAD relaxed them, and then, with every mass set to 25 u, melted the middle of the stack at 5000 K, held it at 3200 K for 4.5 ps, cooled it to 1400 K in 9 ps and then to 100 K, and relaxed it. r²SCAN at 500 eV (PAW, Γ point, dipole correction) then relaxed it for up to 12 steps, towards 0.12 eV/Å. Atoms tagged 0 stayed where the potentials put them, and those tagged 2 moved as one body. The undoped stacks' and crystalline oxides' values were calculated beforehand in the DFT code, with the same PAW files. A threshold shift is the vacuum step of a blank, which is the same stack with a layer of HfO₂, less this stack's.", "check_against_measurements": "This method missed its check: for six elements, differences between mean shifts were 0.32 V off, where 0.25 was allowed and predicting no change gives 0.44. That supports a large change's direction, and not its size. The other quantities are unchecked. No measured shift was compared for Ca. Measured with Sc alone, in other stacks: −0.05 V for a whole film of its oxide, with fixed charge taken out (Adachi et al., ECS Transactions 11(4), 157, 2007).", "limits": "There is no silicon channel, gate metal or fixed charge, and the layer was put at the interface by hand. The potentials have no explicit long-range electrostatics. PET-MAD's energies favour large dipoles more than r²SCAN's do, so it probably exaggerates differences between layers. The slab's free faces can set its gap. The melt's height is fixed by an assumed volume for each oxide, which the added thickness mostly repeats.", "note": "This is one small glass. Its step scatters from glass to glass by 0.6 to 1.2 V, depending on the layer, so only the mean of many is a prediction. A state's shares are as the DFT code divides it among the atoms, and another division would give other shares.", "zero_of_the_shifts": "The blank only adds HfO₂ to HfO₂, which should shift nothing, yet its vacuum step lies 0.26 ± 0.05 V from that of the stack with no layer, for an unknown cause. So the zero of these shifts is unsure by about that much, and those from the blank were mostly more negative than the measured ones.", "threshold_shift_of_all_cells_V": {"mean": -0.496, "standard_error": 0.076, "cells": 128, "mean_from_the_stack_with_no_layer": -0.231}, "r2SCAN": {"vacuum_step_hafnia_less_silica_eV": -1.334, "slab_gap_eV": 4.082, "highest_filled_state_shares": {"O": 0.92, "Si": 0.04, "Hf": 0.0, "Ca": 0.01, "Sc": 0.02}, "lowest_empty_state_shares": {"O": 0.4, "Si": 0.0, "Hf": 0.58, "Ca": 0.0, "Sc": 0.01}, "threshold_shift_V": 0.336, "largest_force_left_eV_per_angstrom": 0.333, "dopants": {"Ca": {"effective_coordination_number": 4.59, "oxygen_bond_angstrom": 2.334, "share_of_its_oxygens_on_Si": 0.41, "share_of_its_oxygens_on_Hf": 0.47}, "Sc": {"effective_coordination_number": 4.41, "oxygen_bond_angstrom": 2.034, "share_of_its_oxygens_on_Si": 0.27, "share_of_its_oxygens_on_Hf": 0.53}}, "Si_O_Si_bridges": 44, "oxygens_on_one_Si": 8, "O_O_bonds": 0}, "structure_from_the_learned_potentials": {"cell_angstrom": [10.5, 10.5, 29.0], "elements": "O O Si Si Si Si O Si O O O Si O O O O O O O O Si Si Si Si O O O O O O O Si O O O O O O Si O Si O O O Si Si Si Si O O Si Si Si O O O Si O O O O O O Si Si Si O O O O O O Hf O O O Hf O Hf O O Hf Hf O Hf O O O O Hf O Hf Hf O O O O O O O O O O O O O O O O Hf O O Hf Hf O Hf O O O O Hf Hf Hf O Hf Hf Hf Hf O O O O O O Hf O O O O Hf Hf O O Hf O O O Ca O O O O Sc O Ca O Ca O Sc Ca Sc Sc", "tags": "010000111110011101010010010000100010011011011011111011111011000100110000112111222221222122211122112221212111111212222112121212211211222112112121111111111111111111", "positions_angstrom": [[1.488, 1.186, 7.122], [3.871, 1.529, 10.054], [5.208, 3.607, 6.466], [2.001, 6.512, 8.687], [0.108, 1.765, 7.817], [2.524, 10.424, 6.896], [8.212, 4.334, 12.053], [6.249, 1.36, 13.824], [3.242, 1.85, 12.878], [1.009, 7.783, 12.664], [6.789, 2.461, 12.712], [10.142, 4.735, 8.117], [2.964, 9.984, 8.415], [6.329, 8.253, 11.92], [4.624, 9.675, 10.535], [9.699, 0.196, 10.086], [0.076, 7.246, 5.323], [9.975, 2.009, 12.083], [6.92, 10.474, 6.335], [8.939, 9.619, 16.027], [5.449, 0.636, 6.669], [6.545, 5.991, 6.608], [3.883, 4.887, 11.476], [3.738, 6.014, 6.331], [5.057, 3.62, 8.083], [6.519, 3.765, 10.201], [7.717, 6.801, 5.852], [5.443, 2.107, 5.99], [2.614, 6.814, 5.499], [1.752, 9.341, 5.965], [1.972, 7.093, 10.183], [5.653, 4.68, 9.146], [9.348, 0.839, 7.308], [1.266, 7.563, 7.691], [8.787, 8.794, 11.284], [9.539, 5.99, 7.296], [3.376, 6.123, 7.916], [2.837, 5.86, 12.222], [9.126, 5.263, 10.95], [9.103, 8.836, 6.438], [5.889, 9.772, 11.558], [0.34, 2.182, 9.358], [10.342, 3.314, 7.336], [7.05, 0.062, 10.72], [6.639, 3.808, 11.81], [9.23, 7.217, 6.252], [3.014, 2.019, 11.31], [7.768, 0.253, 16.132], [4.563, 5.426, 10.098], [9.199, 4.585, 9.477], [0.055, 1.395, 10.725], [4.172, 0.146, 9.294], [1.447, 6.64, 11.692], [6.227, 10.41, 16.326], [8.057, 6.479, 10.96], [0.115, 5.583, 11.521], [7.863, 7.676, 12.058], [7.96, 9.428, 8.532], [1.603, 1.107, 11.216], [0.524, 8.372, 17.954], [6.523, 4.466, 6.04], [3.907, 4.44, 5.903], [3.986, 0.092, 6.149], [8.354, 9.825, 10.095], [1.427, 7.761, 6.074], [8.323, 10.082, 7.106], [2.957, 3.617, 11.054], [3.895, 0.125, 18.011], [5.176, 6.732, 6.141], [1.083, 5.178, 8.727], [6.45, 5.825, 8.259], [5.37, 0.556, 8.288], [7.52, 1.783, 19.471], [5.391, 4.877, 16.164], [7.512, 4.207, 21.855], [9.275, 8.103, 19.74], [5.46, 9.137, 17.642], [9.305, 5.588, 19.892], [7.513, 7.988, 23.234], [0.517, 6.742, 21.652], [4.012, 4.213, 21.864], [5.763, 5.324, 22.138], [4.011, 7.991, 23.24], [7.481, 8.709, 18.122], [5.763, 0.08, 22.146], [0.512, 4.212, 21.864], [9.262, 1.442, 23.627], [5.798, 2.917, 19.804], [2.261, 1.447, 23.634], [4.012, 2.743, 23.258], [5.763, 1.444, 23.624], [0.473, 6.924, 19.5], [7.428, 7.177, 19.551], [0.666, 5.578, 17.918], [2.263, 9.14, 23.671], [2.262, 3.892, 23.677], [4.268, 2.963, 17.872], [2.313, 2.734, 19.675], [9.259, 3.888, 23.676], [0.515, 9.466, 21.854], [4.005, 1.494, 21.671], [0.638, 0.398, 18.038], [2.261, 6.697, 23.618], [0.542, 3.263, 14.452], [7.511, 1.49, 21.669], [7.469, 3.306, 17.955], [2.276, 0.297, 20.061], [5.734, 5.635, 20.003], [7.448, 5.871, 18.014], [5.811, 4.411, 18.351], [5.566, 7.739, 16.204], [4.0, 6.742, 21.654], [9.352, 9.56, 18.238], [0.514, 7.99, 23.239], [5.764, 9.135, 23.666], [2.262, 0.085, 22.152], [7.512, 9.462, 21.848], [2.199, 8.098, 19.925], [7.713, 1.157, 14.698], [4.011, 9.467, 21.854], [2.191, 9.524, 18.492], [0.512, 2.742, 23.259], [4.173, 1.571, 19.499], [9.264, 6.692, 23.606], [0.429, 1.754, 19.597], [9.262, 5.323, 22.138], [2.262, 5.33, 22.143], [3.885, 6.944, 19.604], [5.866, 0.401, 19.878], [5.766, 3.889, 23.677], [8.263, 0.897, 17.591], [5.539, 8.101, 19.501], [5.761, 6.695, 23.605], [0.514, 1.494, 21.672], [7.512, 2.74, 23.255], [2.194, 5.536, 20.024], [9.257, 0.32, 19.938], [9.261, 9.133, 23.664], [3.547, 8.093, 17.756], [9.194, 4.419, 18.162], [9.264, 0.079, 22.147], [3.885, 5.536, 18.123], [7.511, 6.736, 21.65], [2.233, 4.206, 18.363], [5.259, 4.526, 12.374], [0.794, 0.365, 14.515], [5.74, 0.08, 12.971], [10.266, 8.903, 14.038], [9.276, 4.863, 16.086], [0.37, 3.11, 18.003], [2.322, 3.688, 16.346], [9.205, 2.886, 19.787], [3.936, 6.575, 16.3], [5.212, 2.001, 14.817], [0.766, 1.746, 16.241], [8.293, 7.417, 13.578], [8.94, 3.095, 13.842], [2.241, 6.314, 15.41], [1.243, 1.736, 13.306], [7.403, 6.496, 15.709], [4.268, 3.288, 15.866], [0.85, 4.979, 15.628]]}, "structure_after_r2SCAN": {"cell_angstrom": [10.5, 10.5, 29.0], "elements": "O O Si Si Si Si O Si O O O Si O O O O O O O O Si Si Si Si O O O O O O O Si O O O O O O Si O Si O O O Si Si Si Si O O Si Si Si O O O Si O O O O O O Si Si Si O O O O O O Hf O O O Hf O Hf O O Hf Hf O Hf O O O O Hf O Hf Hf O O O O O O O O O O O O O O O O Hf O O Hf Hf O Hf O O O O Hf Hf Hf O Hf Hf Hf Hf O O O O O O Hf O O O O Hf Hf O O Hf O O O Ca O O O O Sc O Ca O Ca O Sc Ca Sc Sc", "tags": "010000111110011101010010010000100010011011011011111011111011000100110000112111222221222122211122112221212111111212222112121212211211222112112121111111111111111111", "positions_angstrom": [[1.488, 1.186, 7.122], [3.953, 1.362, 10.314], [5.208, 3.607, 6.466], [2.001, 6.512, 8.687], [0.108, 1.765, 7.817], [2.524, 10.424, 6.896], [8.244, 4.086, 12.026], [6.142, 1.076, 13.597], [2.984, 1.949, 13.041], [1.046, 7.782, 12.522], [6.677, 2.252, 12.555], [10.142, 4.735, 8.117], [2.964, 9.984, 8.415], [6.364, 8.091, 11.863], [4.727, 9.48, 10.3], [9.888, -0.123, 9.967], [0.076, 7.246, 5.323], [9.821, 1.596, 11.989], [6.92, 10.474, 6.335], [8.654, 9.081, 15.688], [5.449, 0.636, 6.669], [6.545, 5.991, 6.608], [3.911, 4.823, 11.465], [3.738, 6.014, 6.331], [5.057, 3.62, 8.083], [6.522, 3.712, 10.144], [7.717, 6.801, 5.852], [5.443, 2.107, 5.99], [2.614, 6.814, 5.499], [1.752, 9.341, 5.965], [2.024, 7.021, 10.192], [5.653, 4.68, 9.146], [9.348, 0.839, 7.308], [1.266, 7.563, 7.691], [8.827, 8.507, 11.137], [9.539, 5.99, 7.296], [3.376, 6.123, 7.916], [2.837, 5.75, 12.239], [9.13, 5.093, 10.963], [9.103, 8.836, 6.438], [5.906, 9.571, 11.397], [0.252, 2.108, 9.38], [10.342, 3.314, 7.336], [7.173, -0.103, 10.77], [6.643, 3.655, 11.743], [9.23, 7.217, 6.252], [2.968, 1.979, 11.425], [7.48, -0.292, 15.713], [4.575, 5.415, 10.111], [9.223, 4.498, 9.463], [0.049, 1.164, 10.649], [4.172, 0.146, 9.294], [1.454, 6.551, 11.668], [5.951, 9.745, 15.725], [7.982, 6.232, 10.935], [0.114, 5.483, 11.534], [7.883, 7.477, 11.979], [7.96, 9.428, 8.532], [1.615, 1.037, 11.174], [0.107, 7.878, 17.492], [6.523, 4.466, 6.04], [3.907, 4.44, 5.903], [3.986, 0.092, 6.149], [8.445, 9.66, 10.074], [1.427, 7.761, 6.074], [8.323, 10.082, 7.106], [3.022, 3.534, 11.025], [3.447, -0.339, 17.468], [5.176, 6.732, 6.141], [1.083, 5.178, 8.727], [6.45, 5.825, 8.259], [5.37, 0.556, 8.288], [7.07, 1.288, 18.999], [4.887, 4.434, 15.698], [7.101, 3.693, 21.376], [8.849, 7.594, 19.302], [5.046, 8.653, 17.141], [8.889, 5.08, 19.427], [7.102, 7.474, 22.755], [0.106, 6.227, 21.174], [3.601, 3.699, 21.386], [5.352, 4.809, 21.66], [3.599, 7.477, 22.761], [7.096, 8.085, 17.569], [5.352, -0.435, 21.668], [0.101, 3.698, 21.386], [8.851, 0.928, 23.148], [5.34, 2.42, 19.261], [1.85, 0.933, 23.155], [3.601, 2.229, 22.779], [5.351, 0.93, 23.146], [0.055, 6.439, 19.052], [7.003, 6.628, 19.071], [0.254, 5.118, 17.475], [1.851, 8.625, 23.192], [1.851, 3.377, 23.199], [3.744, 2.473, 17.342], [1.904, 2.223, 19.195], [8.848, 3.373, 23.197], [0.104, 8.952, 21.376], [3.594, 0.98, 21.192], [0.215, -0.089, 17.629], [1.85, 6.182, 23.139], [0.265, 2.696, 14.394], [7.1, 0.975, 21.19], [7.058, 2.787, 17.461], [1.912, -0.216, 19.589], [5.34, 5.126, 19.505], [7.05, 5.335, 17.535], [5.383, 3.912, 17.783], [5.081, 7.206, 15.778], [3.589, 6.228, 21.175], [8.939, 9.056, 17.843], [0.103, 7.475, 22.76], [5.353, 8.621, 23.187], [1.851, -0.429, 21.673], [7.101, 8.948, 21.369], [1.779, 7.6, 19.47], [7.587, 0.699, 14.375], [3.6, 8.952, 21.376], [1.776, 9.019, 18.041], [0.101, 2.228, 22.78], [3.741, 1.081, 18.98], [8.852, 6.178, 23.127], [-0.004, 1.284, 19.139], [8.851, 4.809, 21.659], [1.851, 4.815, 21.664], [3.503, 6.483, 19.142], [5.453, -0.11, 19.339], [5.354, 3.375, 23.198], [7.79, 0.326, 17.218], [5.152, 7.621, 19.006], [5.349, 6.181, 23.126], [0.103, 0.98, 21.193], [7.101, 2.226, 22.776], [1.789, 5.048, 19.563], [8.845, -0.168, 19.508], [8.85, 8.618, 23.185], [3.127, 7.618, 17.31], [8.77, 3.904, 17.712], [8.853, -0.435, 21.669], [3.499, 5.098, 17.687], [7.1, 6.222, 21.172], [1.875, 3.775, 17.948], [5.283, 4.407, 12.341], [0.867, -0.156, 14.495], [5.483, -0.1, 12.724], [10.533, 8.229, 14.329], [8.879, 4.429, 15.657], [0.022, 2.655, 17.533], [2.069, 3.652, 15.888], [8.785, 2.395, 19.288], [3.424, 6.093, 15.819], [5.226, 1.697, 14.701], [1.085, 1.293, 16.08], [8.324, 7.138, 13.472], [8.658, 2.784, 13.922], [1.554, 6.232, 15.063], [0.955, 1.251, 13.232], [7.222, 6.492, 15.438], [3.851, 2.9, 15.19], [0.425, 4.653, 15.334]]}, "run_times": ["melt and quench of 2 cells with the learned potential PET-MAD, 64 runs (162 atoms): 2,606 to 8,072 s each on 4 vCPUs (AMD EPYC, Intel Xeon).", "r²SCAN relaxation, 128 runs (162 atoms): 84 to 991 s each on 16 vCPUs (AMD EPYC, Intel Xeon).", "HSE06 single point, 4 runs (162 atoms): 425 to 813 s each on 16 vCPUs (AMD EPYC, Intel Xeon)."]}